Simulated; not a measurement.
{"formula": "Ce2IrPdGe4", "space_group": "Amm2", "property": "orbital make-up of the electronic states", "method": {"name": "r²SCAN, with Löwdin's projections of the states", "program": "our DFT code", "known_error": "In our tests on 61 crystals, our DFT code and VASP agreed within 0.05 eV on a centre and 1 point on a share nine times in ten, but another choice of orbitals often changes a share by 10 to 60% of itself, and typically moves a centre by 0.1 eV, or by 0.3 for an early metal's d and 0.7 for a metal's p."}, "notes": ["Our DFT code projects the states on free atoms' orbitals, made orthogonal by Löwdin's method, and our own script averages over energy, so counts and shares are approximate.", "A shell's centre is the mean energy of the middle 80% of its filled states, over all its element's atoms, and its marks are the means around their 10% and 90% points. Its count includes its share of the bonds, so a formally empty shell has one too.", "Energies are from the Fermi level, and states are counted down to −12 eV, or −17 for Ce 5d, Ge 4s and Ge 4p. A shell may have gaps between its marks, so its centre is a mean and needn't be a level. Weight in a distant band can pull a mark far out, and the centre too.", "Densities of states are of both spins, and are converged to about 5%, except beside narrow peaks and in dips. Those at the Fermi level are averaged over about 0.1 eV, so beside a steep edge they take in its tail.", "The rest of the states lies in shells that aren't named, such as most elements' outer s, or in no orbital, as between the atoms. Most metals' empty p shells aren't projected on, so their neighbours' counts and shares take in part of that weight.", "The d shell of Ce is wide enough to take in part of the neighbours' states, so its weight in the filled states and at the Fermi level can be too high.", "These states are calculated without spin–orbit coupling, which would split Ce 4f and Ir 5d.", "The remaining notes are on the crystal's structure and ground state.", "r²SCAN leaves the 4f electron of trivalent Ce at the Fermi level, which can make an insulator a metal. A partly filled 4f shell has several states in r²SCAN, and a calculation can end in one that is up to 0.1 eV per atom above the lowest.", "r²SCAN can give a metal moments that are too large, or that the real one lacks, and can choose the wrong order."], "caution": "The crystal's structure or ground state is in some doubt; see the notes after the results.", "values": {"filled_shells": {"Ce 5d": {"electrons_per_atom": 2.2, "centre_eV": -2.51, "lower_mark_eV": -8.2, "upper_mark_eV": -0.4}, "Ce 4f": {"electrons_per_atom": 1.1, "centre_eV": -0.39, "lower_mark_eV": -1.7, "upper_mark_eV": -0.1}, "Ir 5d": {"electrons_per_atom": 8.0, "centre_eV": -3.07, "lower_mark_eV": -5.4, "upper_mark_eV": -1.1}, "Pd 4d": {"electrons_per_atom": 9.2, "centre_eV": -3.97, "lower_mark_eV": -5.5, "upper_mark_eV": -2.3}, "Ge 4s": {"electrons_per_atom": 1.4, "centre_eV": -8.93, "lower_mark_eV": -10.8, "upper_mark_eV": -3.6}, "Ge 4p": {"electrons_per_atom": 2.7, "centre_eV": -3.21, "lower_mark_eV": -6.8, "upper_mark_eV": -0.7}}, "states_at_the_fermi_level_per_eV_per_atom": 0.62, "mean_states_per_eV_per_atom_in_ranges_from_the_fermi_level": {"−1.5 to 0 eV": 0.73, "−0.3 to 0 eV": 0.87, "0 to 0.3 eV": 0.53, "0 to 1.5 eV": 1.59}, "shares_at_the_fermi_level_percent": {"Ce 4f": 39, "Ge 4p": 20, "Ce 5d": 19, "Ir 5d": 8, "Pd 4d": 6, "Ge 4s": 5, "the rest": 4}, "states_at_the_fermi_level_per_eV_per_atom_of_its_element": {"Ce 5d": 0.46, "Ce 4f": 0.97, "Ir 5d": 0.38, "Pd 4d": 0.3, "Ge 4s": 0.057, "Ge 4p": 0.25}}, "structure": {"cell": {"a": 4.4, "b": 4.345, "c": 17.131}, "sites": [["Ce", "2a", 0, 0, 0], ["Ce", "2b", 0.5, 0, 0.2185], ["Ir", "2a", 0, 0, 0.7894], ["Pd", "2b", 0.5, 0, 0.4317], ["Ge", "2a", 0, 0, 0.3599], ["Ge", "2a", 0, 0, 0.6491], ["Ge", "2b", 0.5, 0, 0.5748], ["Ge", "2b", 0.5, 0, 0.8578]], "relaxed_in": "r²SCAN", "starting_structure": "a calculated one from the Open Quantum Materials Database"}, "ground_state": {"method": "r²SCAN", "program": "our DFT code", "energy_above_hull_meV_per_atom": 16, "magnetic_order": "antiferromagnetic", "kind_of_order_is_decided_in_this_method": false}, "notes_on_the_results": {"notes": ["Within 1.5 eV of the Fermi level the density of states, per eV and atom and averaged over about 0.1 eV, is highest (5.57) at the upper end of that range. Within 1.5 eV of the Fermi level it is lowest (0.52) at +0.20 eV.", "The remaining notes are on the crystal's structure and ground state.", "The magnetic order is undecided, since the states that were compared may fill their orbitals differently."]}, "run_times": {"this_property": ["Our DFT code, r²SCAN single point with density of states (16 atoms, 160 k-points, 960-point k-mesh for the density of states, spin-polarised): 20 min on 16 vCPUs (Intel Xeon)."]}}